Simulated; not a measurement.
{"formula": "La3Rh4As4", "space_group": "Immm", "property": "electric field gradients and quadrupole couplings", "method": {"name": "r²SCAN", "program": "dft", "known_error": "In our tests on 74 crystals, 83 quadrupole couplings of various elements lay typically 10% from the measured ones, and within 25% four times in five, though small ones can be far off."}, "notes": ["The gradients are for atoms at rest. Vzz is the tensor's principal value of largest size. A coupling is the size of eQVzz/h, for the isotope's tabulated quadrupole moment Q (Stone, IAEA, INDC(NDS)-0833, 2021). A site's number counts its element's sites in the structure's order."], "caution": "Some of these results are doubtful; see the notes after them.", "structure": {"cell": {"a": 4.121, "b": 4.248, "c": 25.448}, "sites": [["La", "2a", 0, 0, 0], ["La", "4j", 0.5, 0, 0.3538], ["Rh", "4i", 0, 0, 0.2485], ["Rh", "4j", 0.5, 0, 0.0981], ["As", "4i", 0, 0, 0.4483], ["As", "4j", 0.5, 0, 0.1943]], "relaxed_in": "r²SCAN", "starting_structure": "a calculated one from the Open Quantum Materials Database"}, "values": {"sites": {"La1": {"Vzz_1e21_V_per_m2": 2.36, "asymmetry": 0.67, "isotope": "139La", "quadrupole_coupling_size_MHz": 11.7, "highest_NQR_line_MHz": 2.4}, "La2": {"Vzz_1e21_V_per_m2": 2.39, "asymmetry": 0.36, "isotope": "139La", "quadrupole_coupling_size_MHz": 11.9, "highest_NQR_line_MHz": 2.52}, "Rh1": {"Vzz_1e21_V_per_m2": -4.37, "asymmetry": 0.14}, "Rh2": {"Vzz_1e21_V_per_m2": 13.7, "asymmetry": 0.27}, "As1": {"Vzz_1e21_V_per_m2": 20.8, "asymmetry": 0.14, "Vzz_axis": "along c (towards a neighbouring As)", "isotope": "75As", "quadrupole_coupling_size_MHz": 157, "highest_NQR_line_MHz": 78.6}, "As2": {"Vzz_1e21_V_per_m2": -5.11, "asymmetry": 0.48, "Vzz_axis": "along c (towards a neighbouring Rh)", "isotope": "75As", "quadrupole_coupling_size_MHz": 38.4, "highest_NQR_line_MHz": 19.9}}}, "ground_state": {"method": "r²SCAN", "program": "dft", "energy_above_hull_meV_per_atom": 12, "magnetic_order": "none"}, "notes_on_the_results": {"notes": ["By Löwdin's projections, As1's p orbital along the axis of Vzz holds 1.02 electrons, and the two across it 1.33 each on average; As2's p orbital along the axis of Vzz holds 1.22 electrons, and the two across it 1.17 each on average. These counts move charge from anions to cations, so they compare only between sites with like neighbours, and to about 0.03 electron. In our tests such counts followed large changes of a gradient, but not always those of about 10%.", "At La1, La2, Rh1 and Rh2, a coarser mesh of k-points may change the gradient by up to a quarter, or by 0.04 × 10²¹ V/m² where it is small."]}, "run_times": {"this_property": ["r²SCAN single point with electric field gradients (11 atoms, 880 k-points): 22 s on 16 vCPUs (AMD EPYC).", "r²SCAN single point with electric field gradients (11 atoms, 400 k-points): 41 s on 4 vCPUs (AMD EPYC).", "r²SCAN single point (11 atoms, 400 k-points): 45 s on 4 vCPUs (AMD EPYC).", "Together these used 12 vCPU-minutes."]}}